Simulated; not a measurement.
{"formula": "Ag2GeS3", "space_group": "Cc", "property": "surface energy and band edges", "of": {"face": "(0 2 1)", "terminations": ["half a plane of Ag, with AgS at 0.76 Å beneath it as cut", "half a plane of Ag, with S at 0.24 Å beneath it as cut"]}, "method": {"name": "r²SCAN on a slab", "program": "dft"}, "notes": ["The cut leaves half of one plane on each side, and a face that ends in a whole plane can have very different values.", "The cut breaks 10.0 Ag–S (2.51 to 2.61 Å) and 1.7 Ge–S (2.34 Å) bonds per nm², for the two new faces together.", "The slab's two sides differ, so its energy and stress are their means, and any pair of numbers is in the order of the terminations.", "The slab is bare and stoichiometric. A learned potential (PET-OMat) chose its cut.", "The remaining notes are on the crystal's structure and ground state.", "r²SCAN puts Cu's and Ag's filled d levels too high, so such a compound's gap is typically 0.6 to 1.1 eV too narrow, and can close."], "caution": "Some of these results are doubtful; see the notes after them.", "structure": {"cell": {"a": 6.739, "b": 12.371, "c": 6.639, "beta": 105.44}, "sites": [["Ag", "4a", 0, 0.0971, 0], ["Ag", "4a", 0.0213, 0.2593, 0.5112], ["Ge", "4a", 0.4751, 0.0804, 0.4801], ["S", "4a", 0.1058, 0.4334, 0.3427], ["S", "4a", 0.1252, 0.2753, 0.9027], ["S", "4a", 0.1406, 0.0812, 0.3997]], "relaxed_in": "r²SCAN", "starting_structure": "a calculated one from the Open Quantum Materials Database", "slab": {"atoms": 120, "thickness_A": 22.2, "surface_cell": {"a": 9.04, "b": 13.48, "gamma": 79.8}}}, "values": {"mean_surface_energy_J_per_m2": null, "ionisation_energy_eV": null, "electron_affinity_eV": null}, "ground_state": {"method": "r²SCAN", "program": "dft", "energy_above_hull_meV_per_atom": 7, "magnetic_order": "none"}, "notes_on_the_results": {"notes": ["As cut, the slab has an electric field inside, from a polar cut or from charge that passes between its sides, and it wasn't relaxed. Another termination of this face needn't have one. Such a field tilts a slab's levels, and makes its energy depend on its thickness. So its figures are unreliable, and none is given as a value.", "The remaining notes are on the crystal's structure and ground state.", "Started from a learned potential's guess instead, DFT relaxes the crystal into another form, with space group Cc and 21.77 Å³ per atom, which is 7 meV per atom lower.", "The crystal lies 7 meV per atom above another structure of this formula, one from our own calculations in space group Cc too but with its atoms arranged differently."], "on_the_method": {"known_error": "None applies, since it gives no value."}}, "run_times": {"this_property": ["The learned potential PET-OMat, first guess at the structure, which DFT may not use (12 atoms): 8 s on 4 vCPUs (AMD EPYC).", "The learned potential PET-OMat, screening and relaxations of candidate slabs, 5 runs (at most 128 atoms): from 57 s (1 face) to 6.2 min (14 faces) on 16 vCPUs (AMD EPYC), summing to 13 min.", "r²SCAN single point, 25 runs: from 19 s (24 atoms, 25 k-points, cell with vacuum) to 8.7 min (120 atoms, 30 k-points, cell with vacuum) on 16 vCPUs (AMD EPYC), summing to 43 min.", "r²SCAN single point, 7 runs: from 20 s (24 atoms, 9 k-points, cell with vacuum) to 48 s (12 atoms, 160 k-points) on 4 vCPUs (AMD EPYC), summing to 3.8 min.", "r²SCAN relaxation in a fixed cell, 4 runs (16 k-points, cell with vacuum): from 30 s (24 atoms, 7 steps) to 58 s (36 atoms, 8 steps) on 16 vCPUs (AMD EPYC), summing to 2.6 min.", "r²SCAN single point with band energies, 2 runs (36 atoms, 25 k-points, bands at 20 k-points, cell with vacuum): 53 to 54 s each on 16 vCPUs (AMD EPYC).", "r²SCAN single point with band energies, 2 runs (12 atoms, bands at 1 k-point): 16 s (4×4×4 k-mesh) and 17 s (80 k-points) on 4 vCPUs (AMD EPYC).", "HSE06 single point with band energies (12 atoms, 4×4×4 k-mesh, bands at 1 k-point): 32 s on 16 vCPUs (AMD EPYC).", "HSE06 single point, 2 runs (24 atoms, 9 k-points, cell with vacuum): 59 s to 1.9 min each on 16 vCPUs.", "Together these used 17 vCPU-hours.", "These runs were for 10 cuts of its faces together."]}}